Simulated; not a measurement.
{"formula": "Pb6S5", "space_group": "C2/m", "property": "phonon spectrum", "method": {"name": "harmonic phonons by finite displacements in r²SCAN+rVV10", "program": "Our DFT code for the forces and phonopy 4.13 for the dynamical matrices, with our own scripts for the force constants, their interpolation and the sums", "known_error": "In our tests of r²SCAN, 11 of 136 crystals with a measured structure had an imaginary mode, and in 7 crystals whose lowest mode was at 20i to 73i cm⁻¹, VASP's lay within 9 cm⁻¹ of it. Those tests had phonopy's usual interpolation, and not this one, which hasn't been tested against measurement. It's least sure for the softest sound waves, which it can make too stiff or too soft, above all in layers, chains or molecules."}, "notes": ["The force constants are from frozen waves at 6 distinct wavevectors, on a superlattice that is at least 14 Å across.", "The electrons are smeared by 0.15 eV, which weakens any anomaly that comes from the Fermi surface.", "The zone's boundary is listed only where a wave doubles the cell.", "In a metal an imaginary mode can depend on the functional: in our test on a compound without moments, one of about 70i cm⁻¹ in r²SCAN was a real 75 in PBEsol.", "The k-points can move a metal's low modes far: in our tests a denser mesh raised one by half in one metal, and made a large imaginary one real in another.", "A negative frequency is an imaginary one.", "Wavevectors q are in the reciprocal axes of the conventional cell. After ≡ comes the shortest equivalent one.", "The vibrations are calculated without spin–orbit coupling, which can shift them with such heavy atoms."], "caution": "Some of these results are doubtful; see the notes after them.", "values": {"has_imaginary_modes": true, "most_imaginary_frequency_cm-1": -51, "most_imaginary_at": "Γ", "highest_frequency_cm-1": 249, "optical_frequencies_at_gamma_cm-1": [-51, 31, 35, 42, 43, 51, 54, 55, 56, 56, 66, 69, 78, 78, 84, 91, 98, 99, 100, 119, 130, 143, 157, 170, 180, 207, 208, 213, 231, 233], "frequencies_at_zone_boundary_cm-1": {"q = (1, 0, 0) ≡ (0, 1, 0)": [-46, 20, 23, 30, 33, 35, 43, 43, 48, 48, 52, 53, 56, 61, 77, 78, 80, 81, 86, 99, 99, 104, 124, 131, 135, 158, 175, 176, 210, 217, 225, 228, 238], "q = (1/2, 1/2, 1/2)": [-14, 25, 31, 36, 36, 40, 42, 44, 45, 46, 50, 52, 55, 62, 72, 78, 79, 93, 96, 97, 100, 102, 109, 126, 141, 164, 175, 186, 205, 212, 217, 235, 235], "q = (0, 0, 1/2)": [17, 31, 31, 36, 39, 41, 48, 48, 50, 52, 53, 54, 55, 76, 77, 77, 83, 84, 107, 108, 120, 125, 128, 156, 167, 180, 180, 189, 202, 204, 217, 217, 238], "q = (1, 0, 1/2) ≡ (0, 1, 1/2)": [25, 33, 34, 37, 39, 43, 45, 46, 49, 50, 51, 51, 60, 77, 78, 79, 80, 84, 106, 116, 117, 119, 131, 160, 177, 182, 185, 189, 191, 200, 206, 215, 238], "q = (1/2, 1/2, 0)": [30, 30, 32, 33, 41, 42, 46, 48, 49, 51, 51, 53, 58, 74, 77, 80, 81, 84, 96, 112, 119, 129, 134, 157, 173, 174, 186, 186, 202, 202, 204, 220, 237]}, "dispersion_cm-1": {"(ζ, 0, 0)": {"ζ = 0": [-51, 0, 0, 0, 31, 35, 42, 43, 51, 54, 55, 56, 56, 66, 69, 78, 78, 84, 91, 98, 99, 100, 119, 130, 143, 157, 170, 180, 207, 208, 213, 231, 233], "ζ = 1/2*": [30, 32, 34, 36, 41, 41, 45, 46, 48, 51, 53, 54, 56, 76, 80, 81, 84, 84, 120, 123, 126, 127, 131, 147, 163, 169, 180, 188, 196, 198, 207, 219, 239], "ζ = 1": [-46, 20, 23, 30, 33, 35, 43, 43, 48, 48, 52, 53, 56, 61, 77, 78, 80, 81, 86, 99, 99, 104, 124, 131, 135, 158, 175, 176, 210, 217, 225, 228, 238]}, "(0, ζ, 0)": {"ζ = 0": [-51, 0, 0, 0, 31, 35, 42, 43, 51, 54, 55, 56, 56, 66, 69, 78, 78, 84, 91, 98, 99, 100, 119, 130, 143, 157, 170, 180, 207, 208, 213, 231, 233], "ζ = 1/2*": [-42, 12, 24, 31, 37, 40, 43, 44, 44, 50, 53, 55, 55, 56, 68, 75, 85, 94, 95, 97, 111, 122, 125, 126, 131, 157, 164, 180, 197, 204, 227, 233, 235], "ζ = 1": [-46, 20, 23, 30, 33, 35, 43, 43, 48, 48, 52, 53, 56, 61, 77, 78, 80, 81, 86, 99, 99, 104, 124, 131, 135, 158, 175, 176, 210, 217, 225, 228, 238]}, "(0, 0, ζ)": {"ζ = 0": [-51, 0, 0, 0, 31, 35, 42, 43, 51, 54, 55, 56, 56, 66, 69, 78, 78, 84, 91, 98, 99, 100, 119, 130, 143, 157, 170, 180, 207, 208, 213, 231, 233], "ζ = 1/4*": [20, 21, 34, 34, 36, 39, 42, 42, 50, 51, 54, 55, 55, 68, 78, 80, 85, 92, 101, 103, 111, 124, 127, 143, 152, 157, 170, 178, 197, 211, 216, 224, 237], "ζ = 1/2": [17, 31, 31, 36, 39, 41, 48, 48, 50, 52, 53, 54, 55, 76, 77, 77, 83, 84, 107, 108, 120, 125, 128, 156, 167, 180, 180, 189, 202, 204, 217, 217, 238]}}, "density_of_states": {"bin_width_cm-1": 20, "percent_of_modes": [1, 14, 24, 7, 9, 7, 9, 4, 6, 6, 6, 5, 1], "percent_imaginary": 0.3}, "mean_frequency_cm-1": null, "zero_point_energy_meV_per_atom": null, "vibrational_entropy_J_per_K_mol_atoms": null, "isochoric_heat_capacity_J_per_K_mol_atoms": null}, "structure": {"cell": {"a": 7.131, "b": 12.358, "c": 7.203, "beta": 109.28}, "sites": [["Pb", "4i", 0.2595, 0, 0.748], ["Pb", "8j", 0.2384, 0.3404, 0.7402], ["S", "2a", 0, 0, 0], ["S", "4g", 0, 0.3262, 0], ["S", "4h", 0, 0.1658, 0.5]], "relaxed_in": "r²SCAN+rVV10", "starting_structure": "a calculated one from the Alexandria database"}, "ground_state": {"method": "r²SCAN+rVV10", "program": "our DFT code", "energy_above_hull_meV_per_atom": 100, "magnetic_order": "none"}, "notes_on_the_results": {"notes": ["For the interpolation, each force constant is shared among its pair's periodic images, with weights that fall as the seventh power of their distance, and the shares are then adjusted to meet Born and Huang's conditions of rotational invariance and zero stress. That leaves the modes at the superlattice's own wavevectors as they were calculated.", "The imaginary modes weren't calculated again with more k-points, although too few can make one where the bands are steep.", "There are imaginary modes at 3 of the 6 wavevectors that were calculated. The lowest calculated mode is 51i cm⁻¹ at Γ. It has 50% of its kinetic energy on Pb and 50% on S. S moves furthest. So the crystal, as calculated, would distort at 0 K, unless zero-point motion prevents it. Heat can make such a structure stable, which harmonic phonons can't show.", "The sums over the modes don't count as values, since they need every mode to be real. With every imaginary mode, which is 0.3% of all, taken as a real one of the same size, the sums over the zone give a mean frequency of 103 cm⁻¹, a zero-point energy of 19.2 meV per atom, and at 298 K an entropy of 48.2 and a heat capacity of 24.3 J/(K·mol of atoms).", "It's calculated as a metal, without LO–TO splitting, so if the real crystal has a gap, the top of each band of modes may be too low.", "The dispersion's lines are in the reciprocal axes of the conventional cell, and run from Γ up to the wave that doubles the primitive cell. A point with * is interpolated, which is least sure for the lowest branches, and can make a real mode imaginary, or an imaginary one real.", "The remaining notes are on the crystal's structure and ground state.", "Spin–orbit coupling takes the ground state's density of states at the Fermi level from 0.05 to 0.11 per eV per atom."]}, "run_times": {"this_property": ["Our DFT code, r²SCAN+rVV10 single point, 90 runs: from 17 s (11 atoms, 6×6×6 k-mesh) to 1.7 min (22 atoms, 108 k-points) on 16 vCPUs (AMD EPYC), summing to 70 min.", "phonopy, phonon spectrum and thermal properties from given force constants (11 atoms): 2 s on 4 vCPUs (AMD EPYC).", "phonopy, phonon spectrum and thermal properties from given force constants (11 atoms): 3 s on 1 vCPU (Intel Xeon).", "phonopy, phonon density of states from given force constants (11 atoms): 1 s on 1 vCPU (Intel Xeon).", "phonopy, phonon dispersion from given force constants (11 atoms): 1 s on 1 vCPU (Intel Xeon).", "Together these used 19 vCPU-hours."]}}